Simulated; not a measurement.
{"formula": "Hf2Te3", "space_group": "C2/m", "property": "relaxed structure and formation energy", "method": {"name": "r²SCAN+rVV10", "program": "dft"}, "notes": ["A learned potential took the relaxation's first steps, and DFT finished it. No distortion of lower symmetry was looked for, except any that an order of spins or orbitals brings, so the crystal may be unstable against one.", "The values with spin–orbit coupling rest on a further run, with no atom moved. All the others leave it out.", "The hull is built from a list of measured and predicted phases of these elements, in the same method. Most of those were relaxed by a learned potential and then loosely by DFT, which in a few left the potential's cell as it was.", "In our tests the cohesive energies of 22 transition metals missed by 0.4 eV per atom on average, and a compound carries its elements' errors in proportion.", "The states at the Fermi level are averaged over about 0.1 eV.", "A label such as Hf1 counts that element's sites, in the structure's order.", "The formation energy is relative to hcp Hf and trigonal Te."], "structure": {"cell": {"a": 14.911, "b": 4.023, "c": 10.813, "beta": 122.13}, "sites": [["Hf", "4i", 0.1489, 0, 0.3566], ["Hf", "4i", 0.2494, 0, 0.1474], ["Te", "4i", 0.1023, 0, 0.8319], ["Te", "4i", 0.37, 0, 0.4663], ["Te", "4i", 0.3836, 0, 0.8483]], "relaxed_in": "r²SCAN+rVV10", "before_relaxation": {"source": "a calculated one from the Alexandria database", "space_group": "C2/m", "cell": {"a": 15.184, "b": 3.95, "c": 10.931, "beta": 122.91}, "sites": [["Hf", "4i", 0.1522, 0, 0.3632], ["Hf", "4i", 0.2502, 0, 0.1359], ["Te", "4i", 0.0963, 0, 0.8236], ["Te", "4i", 0.3695, 0, 0.4615], ["Te", "4i", 0.3814, 0, 0.8492]]}}, "values": {"formation_energy_eV_per_atom": -0.871, "energy_above_hull_meV_per_atom": 48, "cohesive_energy_eV_per_atom": 5.05, "band_gap_eV": 0.0, "states_at_fermi_level_per_eV_per_atom": 0.39, "unenhanced_sommerfeld_coefficient_mJ_per_K2_per_mol_of_atoms": 0.92, "density_g_per_cm3": 8.95, "volume_Å3_per_atom": 27.46, "magnetic_order": "none", "formation_energy_with_spin_orbit_eV_per_atom": -0.864, "band_gap_with_spin_orbit_eV": 0.0, "states_at_fermi_level_with_spin_orbit_per_eV_per_atom": 0.39, "dimensions_of_bonding": 3, "is_polar": false, "nearest_neighbours_Å": {"Hf–Te": 2.84}, "neighbours": {"Hf1": "6 Te at 2.84 to 3.17 Å and 3 Hf (1 at 3.31 and 2 at 3.58 Å) [HfTe₆ octahedron, uneven bonds, angles 81 to 103°]", "Hf2": "6 Te (2 at 2.84, 3 at 2.91 and 1 at 2.92 Å) and 3 Hf (1 at 3.31 and 2 at 3.78 Å) [HfTe₆ octahedron, angles 86 to 99°]", "Te1": "4 Hf (3 at 2.91 and 1 at 3.17 Å)", "Te2": "4 Hf (1 at 2.85, 2 at 2.89 and 1 at 2.92 Å)", "Te3": "4 Hf at 2.84 Å and 1 Te at 3.27 Å"}, "lowest_mixture_of_other_formulas": [{"formula": "Hf5Te8", "space_group": "C2/m", "share_of_atoms": 0.929, "formation_energy_eV_per_atom": -0.935, "structure_is_by_analogy": true}, {"formula": "Hf3Te2", "space_group": "I4/mmm", "share_of_atoms": 0.071, "formation_energy_eV_per_atom": -0.709, "structure_is_from": "the Materials Project"}], "energy_above_that_mixture_meV_per_atom": 48}, "notes_on_the_results": {"notes": ["Through its 6 Te, each Hf shares a face with 1 Hf, edges with 4 Hf, and corners with 7 Hf (Hf–Te–Hf 124 to 133°).", "Another structure of this formula, one from the Materials Project in space group R-3, lies 37 meV per atom below the crystal. That structure has a formation energy of −0.908 eV per atom and 27.5 Å³ per atom, and is listed with 10 atoms in its primitive cell. On its own mesh of k-points, that structure's gap is zero in r²SCAN+rVV10.", "No lower state came from starting with parallel or opposed spins. The first, coarse run had moments, which died in the relaxation."], "on_the_method": {"known_error": "On compounds with a large volume per atom in our tests, it missed measured formation enthalpies by 0.06 eV per atom and volumes by 1.7% on average. Its competing phases and elements may have used any of our builds. Put on one zero, their energies agreed within 0.13 meV per atom in nine of ten, but about one magnetic run in fifty ended in another state."}}, "run_times": {"relaxation_and_ground_state": ["The learned potential PET-MAD, first guess at the structure, which DFT may not use (10 atoms): 10 s on 4 vCPUs (AMD EPYC).", "r²SCAN+rVV10 single point, 2 runs (10 atoms): 20 s (36 k-points, spin-polarised) and 24 s (120 k-points, light settings) on 4 vCPUs.", "r²SCAN+rVV10 single point, 10 runs: from 10 s (10 atoms, 144 k-points, light settings) to 50 s (20 atoms, 72 k-points, spin-polarised, light settings) on 16 vCPUs (Intel Xeon), summing to 3.7 min.", "r²SCAN+rVV10 relaxation, 2 runs (10 atoms, 144 k-points, spin-polarised): 45 s (9 steps) and 75 s (10 steps) on 16 vCPUs (Intel Xeon).", "r²SCAN+rVV10 single point with band energies (10 atoms, 180 k-points, bands at 241 k-points): 30 s on 16 vCPUs (AMD EPYC).", "r²SCAN+rVV10 single point with density of states (10 atoms, 81 k-points, 648-point k-mesh for the density of states): 36 s on 16 vCPUs (Intel Xeon).", "r²SCAN+rVV10+SOC single point with density of states (10 atoms, 81 k-points, 648-point k-mesh for the density of states): 63 s on 16 vCPUs (Intel Xeon).", "Together these used 2.2 vCPU-hours."]}}